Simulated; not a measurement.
{"formula": "Y2MnFe2", "space_group": "Pmmn", "property": "magnetic ground state among collinear orders", "method": {"name": "r²SCAN", "program": "dft", "known_error": "On metals of V to Ni other than oxides and halides in our tests, it told rightly whether a magnet has a net moment or is an antiferromagnet in 82 of 96, made strong magnets' net moments 14% too large on average, and gave moments to 13 of 22 that have no magnetic order. Its competing phases and elements may have used any of our builds. Put on one zero, their energies agreed within 0.13 meV per atom in nine of ten, but about one magnetic run in fifty ended in another state."}, "notes": ["The moments are spins alone, and a site's is that within a sphere whose radius is about 0.4 of its atom's shortest bond.", "r²SCAN puts the magnetic metals Cr, Fe and Co too low in energy beside many of their compounds, so one that has been made can seem unstable, most of all where that element is among its competing phases.", "Plain r²SCAN's moments in the antiferromagnetic metals that we tested were about right where the measured ones are large, but 1 to 2 μB too high where those are about 2 μB or less. Plain r²SCAN also gives moments, small or large, to many metals that have no magnetic order."], "caution": "Some of these results are doubtful; see the notes after them.", "values": {"magnetic_order": "antiferromagnetic", "kind_of_order_is_decided_in_this_method": true, "net_moment_μB_per_formula_unit": 0.0, "site_moments_μB": {"Y": [0.22, -0.22], "Mn": [3.52, -3.52], "Fe": [2.52, -2.52]}, "list_of_orders": [{"order": "the ground state's order (spins opposed in half of the Fe–Mn pairs at 2.52 Å, none of the Fe–Fe pairs at 2.58 Å and none of the Fe–Mn pairs at 4.59 Å)", "energy_meV_per_magnetic_atom": -47}, {"order": "parallel spins", "energy_meV_per_magnetic_atom": 0}, {"order": "spins opposed in none of the Fe–Mn pairs at 2.52 Å, none of the Fe–Fe pairs at 2.58 Å and all of the Fe–Mn pairs at 4.59 Å", "energy_meV_per_magnetic_atom": 6.0}, {"order": "spins opposed in all of the Fe–Mn pairs at 2.52 Å, none of the Fe–Fe pairs at 2.58 Å and none of the Fe–Mn pairs at 4.59 Å", "energy_meV_per_magnetic_atom": 56}, {"order": "Fe opposed to Mn (spins opposed in all of the Fe–Mn pairs at 2.52 Å, none of the Fe–Fe pairs at 2.58 Å and all of the Fe–Mn pairs at 4.59 Å)", "energy_meV_per_magnetic_atom": 105}]}, "structure": {"origin_choice": 2, "cell": {"a": 5.284, "b": 8.816, "c": 4.264}, "sites": [["Y", "4e", 0.25, 0.5527, 0.2304], ["Mn", "2a", 0.25, 0.25, 0.7772], ["Fe", "4f", 0.5057, 0.25, 0.2665]], "relaxed_in": "r²SCAN", "starting_structure": "a calculated one from the Alexandria database"}, "ground_state": {"method": "r²SCAN", "program": "dft", "energy_above_hull_meV_per_atom": 126}, "notes_on_the_results": {"notes": ["By their coarse meshes of k-points, the list's energies can be several meV off.", "The crystal's relaxation began in space group Immm with 5 atoms in the primitive cell, and didn't keep that symmetry.", "Spins are parallel out to 2.49 Å, and opposed in all of the Fe–Mn pairs at 2.56 Å and in none of the Fe–Fe pairs at 2.58 Å. The spins form (001) layers 2.2 Å apart, two up and two down.", "This is the lowest state found from 25 collinear starts. The list's distances and energies, per Mn or Fe atom, are from rougher runs with fewer k-points, on one structure close to the final one. With the two compared states relaxed and with the full k-points, this state lies 36 meV per Mn or Fe atom below parallel spins. The list leaves out further states, from +82 up."]}}